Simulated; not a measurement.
{"formula": "Na4Y3BiO8", "space_group": "R-3m", "property": "effective masses", "method": {"name": "r²SCAN without spin–orbit coupling or phonons, as the bare bands' conductivity masses, averaged over each edge's carriers at 300 K", "program": "The DFT code and BoltzTraP2 26.3.1", "known_error": "Without spin–orbit coupling, masses in compounds of Tl, Pb, Bi, Po or At can be far off, and in our tests on two lead chalcogenides were about four times the measured ones or more."}, "notes": ["A carrier's mass is the harmonic mean over directions.", "The distance to the next band is the least at one k-point, among the states within 0.1 eV of the edge.", "Spin–orbit coupling on its heavy atoms can change the masses markedly.", "The calculated cell is nearly 4 copies of a smaller one. That folds the bands, so the next band can be the same one, brought from another wavevector.", "The remaining notes are on the crystal's structure and ground state.", "With spin–orbit coupling a gap in r²SCAN is usually too narrow, so it needn't be nearer the real one than the gap without."], "values": {"electron_mass_mₑ": 2.9, "electron_masses_by_direction_mₑ": {"in the ab plane": 2.2, "along c": 7.4}, "electron_density_of_states_mass_mₑ": 3.4, "effective_density_of_conduction_states_at_300_K_per_cm3": 1.6e+20, "distance_to_the_next_conduction_band_eV": 0.4, "hole_mass_mₑ": 1.8, "hole_masses_by_direction_mₑ": {"in the ab plane": 1.3, "along c": 19}, "hole_density_of_states_mass_mₑ": 7.9, "effective_density_of_valence_states_at_300_K_per_cm3": 5.5e+20, "distance_to_the_next_valence_band_eV": 1.32}, "structure": {"cell": {"a": 6.864, "c": 16.566}, "sites": [["Na", "3a", 0, 0, 0], ["Na", "9e", 0.5, 0, 0], ["Y", "9d", 0.5, 0, 0.5], ["Bi", "3b", 0, 0, 0.5], ["O", "6c", 0, 0, 0.2371], ["O", "18h", 0.1608, 0.8392, 0.0937]], "relaxed_in": "r²SCAN", "starting_structure": "a calculated one from the Alexandria database"}, "ground_state": {"method": "r²SCAN", "program": "dft", "energy_above_hull_meV_per_atom": 29, "magnetic_order": "none"}, "notes_on_the_results": {"notes": ["The remaining notes are on the crystal's structure and ground state.", "Without spin–orbit coupling, a wide gap in r²SCAN of an oxide of Bi is typically within about 10% of the measured edge of absorption."]}, "run_times": {"this_property": ["r²SCAN single point with band energies, 2 runs (16 atoms, 50 k-points): 9 s (bands at 1 k-point) and 13 s (bands at 32 k-points) on 4 vCPUs (Intel Xeon).", "r²SCAN single point with band energies, 4 runs (16 atoms, 50 k-points): from 16 s (bands at 197 k-points) to 30 s (bands at 320 k-points) on 16 vCPUs (Intel Xeon), summing to 92 s.", "BoltzTraP2, band interpolation and Boltzmann transport (16 atoms, 4 bands, 448 irreducible k-points): 4 s on 4 vCPUs (Intel Xeon).", "Together these used 26 vCPU-minutes."]}}